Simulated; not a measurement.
{"formula": "La12Cr5C15", "space_group": "P-62m", "property": "relaxed structure and formation energy", "method": {"name": "r²SCAN", "program": "dft", "known_error": "On magnetic metals in our tests, it missed measured formation enthalpies by 0.08 eV per atom and volumes by 2% on average. Its competing phases and elements may have used any of our builds. Put on one zero, their energies agreed within 0.13 meV per atom in nine of ten, but about one magnetic run in fifty ended in another state."}, "notes": ["A learned potential took the relaxation's first steps, and DFT finished it. No distortion of lower symmetry was looked for, except any that an order of spins or orbitals brings, so the crystal may be unstable against one.", "The hull is built from a list of measured and predicted phases of these elements, in the same method. Most of those were relaxed by a learned potential and then loosely by DFT, which in a few left the potential's cell as it was.", "In our tests the cohesive energies of 22 transition metals missed by 0.4 eV per atom on average, and a compound carries its elements' errors in proportion.", "The states at the Fermi level are averaged over about 0.1 eV.", "A label such as La1 counts that element's sites, in the structure's order.", "Our list of phases has no other structure of this formula, so none was compared.", "r²SCAN puts the magnetic metals Cr, Fe and Co too low in energy beside many of their compounds, so one that has been made can seem unstable, most of all where that element is among its competing phases. In our tests, the formation energies of CoSb, Co₂P, Zr₂Co, HfCo₂, FeGe, FeSi and Cr₃Si lay about 0.1 to 0.2 eV per atom above measured ones, but those of Pt's alloys with Cr or Fe (CrPt₃, FePt, FePt₃ and Fe₃Pt) lay about as far below.", "r²SCAN can give a metal moments that are too large, or that the real one lacks, and can choose the wrong order."], "values": {"formation_energy_eV_per_atom": -0.267, "energy_above_hull_meV_per_atom": 0, "cohesive_energy_eV_per_atom": 5.86, "band_gap_eV": 0.0, "states_at_fermi_level_per_eV_per_atom": 0.19, "unenhanced_sommerfeld_coefficient_mJ_per_K2_per_mol_of_atoms": 0.45, "density_g_per_cm3": 6.14, "volume_Å3_per_atom": 17.82, "magnetic_order": "antiferromagnetic", "kind_of_order_is_decided_in_this_method": true, "net_moment_μB_per_formula_unit": 0.0, "dimensions_of_bonding": 3, "is_polar": false, "nearest_neighbours_Å": {"C–C": 1.34, "Cr–C": 1.81, "La–C": 2.57}, "neighbours": {"La1": "4 C (2 at 2.70 and 2 at 2.74 Å), 4 Cr at 3.40 Å and 8 La (4 at 3.71, 2 at 3.93 and 2 at 3.96 Å)", "La2": "8 C (2 at 2.75, 4 at 2.86 and 2 at 2.97 Å), 2 Cr at 3.29 Å and 11 La at 3.92 to 4.12 Å [2 more Cr at 4.09 Å]", "La3": "6 C at 2.57 to 2.88 Å, 3 Cr (1 at 3.29 and 2 at 3.40 Å) and 9 La at 3.48 to 4.03 Å", "Cr1": "3 C at 1.81 Å and 9 La (3 at 3.29 and 6 at 3.40 Å)", "Cr2": "3 C (1 at 1.89 and 2 at 1.93 Å), 2 Cr at 2.66 Å and 6 La (2 at 3.29 and 4 at 3.40 Å)", "C1": "2 Cr at 1.93 Å (87° apart) and 4 La (2 at 2.57 and 2 at 2.74 Å)", "C2": "1 C at 1.34 Å and 6 La (2 at 2.75, 2 at 2.79 and 2 at 2.88 Å)", "C3": "1 C at 1.34 Å, 1 Cr at 1.89 Å (C–C–Cr 180°) and 4 La (2 at 2.61 and 2 at 2.97 Å)", "C4": "1 Cr at 1.81 Å and 5 La (1 at 2.70, 2 at 2.75 and 2 at 2.86 Å)"}, "lowest_mixture_of_other_formulas": [{"formula": "LaC", "space_group": "P-1", "share_of_atoms": 0.562, "formation_energy_eV_per_atom": -0.287, "structure_is_from": "Alexandria"}, {"formula": "La3Cr2C6", "space_group": "P6_3/m", "share_of_atoms": 0.344, "formation_energy_eV_per_atom": -0.283, "structure_is_by_analogy": true}, {"formula": "Cr", "share_of_atoms": 0.094}], "energy_above_that_mixture_meV_per_atom": -8}, "structure": {"cell": {"a": 10.963, "c": 5.478}, "sites": [["La", "3f", 0.207, 0, 0], ["La", "3f", 0.583, 0, 0], ["La", "6k", 0.1865, 0.4609, 0.5], ["Cr", "2c", "1/3", "2/3", 0], ["Cr", "3g", 0.8598, 0, 0.5], ["C", "3g", 0.1975, 0, 0.5], ["C", "3g", 0.5646, 0, 0.5], ["C", "3g", 0.687, 0, 0.5], ["C", "6j", 0.1957, 0.483, 0]], "relaxed_in": "r²SCAN", "before_relaxation": {"source": "a guess, made by putting other elements into another crystal's structure, and relaxing or resizing it with learned potentials", "space_group": "P-62m", "cell": {"a": 11.025, "c": 5.45}, "sites": [["La", "3f", 0.2113, 0, 0], ["La", "3f", 0.577, 0, 0], ["La", "6k", 0.1886, 0.46, 0.5], ["Cr", "2c", "1/3", "2/3", 0], ["Cr", "3g", 0.8503, 0, 0.5], ["C", "3g", 0.1932, 0, 0.5], ["C", "3g", 0.5599, 0, 0.5], ["C", "3g", 0.6822, 0, 0.5], ["C", "6j", 0.196, 0.4844, 0]]}}, "notes_on_the_results": {"notes": ["Through its 4 C, La1 shares edges with 5 La, and corners with 4 La (La–C–La 91 to 176°) and 6 Cr. Through its 8 C, La2 shares faces with 4 La, edges with 7 La and 2 Cr, and corners with 6 La and 2 Cr. Through its 6 C, La3 shares faces with 2 La, edges with 6 La and 1 Cr, and corners with 6 La (La–C–La 76 to 171°) and 3 Cr. Through its 3 C, Cr1 shares edges with 3 La, and corners with 9 La. Through its 3 C, Cr2 shares edges with 2 La, and corners with 8 La and 2 Cr (Cr–C–Cr 87°).", "The formation energy is relative to double hcp La, antiferromagnetic bcc Cr and graphite.", "The relaxed crystal is itself among the listed phases, one built by analogy with a form of Pr₁₂Mn₅C₁₅."]}, "run_times": {"relaxation_and_ground_state": ["The learned potential PET-OMat, first guess at the structure, which DFT may not use (32 atoms): 9 s on 4 vCPUs (AMD EPYC).", "r²SCAN single point, 18 runs: from 13 s (32 atoms, 112 k-points, light settings) to 6.3 min (64 atoms, 180 k-points, spin-polarised) on 16 vCPUs, summing to 31 min.", "r²SCAN relaxation, 5 runs (spin-polarised): from 62 s (32 atoms, 112 k-points, 2 steps) to 2.8 min (32 atoms, 112 k-points, 10 steps) on 16 vCPUs, summing to 9.8 min.", "r²SCAN single point, with its SCF unconverged (64 atoms, 64 k-points, spin-polarised, light settings): 30 min on 16 vCPUs (AMD EPYC).", "r²SCAN single point (64 atoms, 64 k-points, spin-polarised, light settings): 22 min on 32 vCPUs (AMD EPYC).", "r²SCAN single point with band energies (64 atoms, 180 k-points, bands at 28 k-points, spin-polarised): 6.0 min on 16 vCPUs (AMD EPYC).", "Together these used 32 vCPU-hours."]}}